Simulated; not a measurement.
{"reaction": "Al(iBu)Cl2 → AlHCl2 + Me2C=CH2", "what": "β-Hydride elimination from iBu in dichloro(isobutyl)aluminium, in the gas", "ligands": {"iBu": "isobutyl"}, "about": "Each species is calculated as one uncharged molecule in vacuum, in its lowest form found, whatever its form in a real solid, liquid or vapour. Molecules are chosen to fill series, and some have never been made.", "series": ["β-Hydride elimination from iBu in M(iBu)Cl2, in the gas", "β-Hydride elimination from X in AlCl2X, in the gas", "β-Hydride elimination from iBu in Al(iBu)Z2, in the gas"], "method": {"program": "The DFT code, in Gaussian basis sets, with all electrons and scalar relativity (X2C).", "structures": "Shapes, conformers and spins were searched with the learned potential OrbMol-v2. The lowest few of each spin were then relaxed in PBE0-D3(BJ), which also gave the harmonic vibrations. That used x2c-TZVPPall on C and H, and the energies' basis on other atoms.", "energies": "Single points on those structures, each with a search for lower electronic states, in x2c-TZVPPall (quadruple zeta from K on) with added diffuse functions, and with no counterpoise correction. Open shells are unrestricted, and so is a singlet where that lowers it. Each species has the spin that is lowest in ωB97M-V, which is the main method. ωB97M(2) is a double hybrid.", "CCSD(T)": "On restricted Hartree–Fock orbitals, in x2c-TZVPPall, plus MP2's change on going to x2c-QZVPPall with added diffuse functions. Hf to Hg instead have cc-pwCVTZ-PP and cc-pwCVQZ-PP, with core potentials. The valence is correlated, with any shells just under it, and the rest is frozen. It isn't extrapolated to a complete basis.", "thermal_terms": "An ideal gas at 1 bar, of rigid rotors with PBE0-D3(BJ)'s unscaled harmonic vibrations. The entropy of modes under about 100 cm⁻¹ is damped by Grimme's formula. Only one conformer counts, so entropies and free energies of floppy molecules are rough. All the methods share these terms, and the spin–orbit shift.", "charges_and_bond_orders": "Intrinsic charges and spin populations come from the DFT code's own form of intrinsic atomic orbitals, and bond orders are Wiberg–Mayer indices in similar orbitals.", "spin_orbit_coupling": "Only degenerate radicals' first-order lowering is counted, from their PBE0 orbitals, or for a free atom from the DFT code's built-in PBE atom."}, "check_against_measurements": "This kind of step is unchecked, as the check had no such case. On 16 measured enthalpies of reductive elimination (of H2, CH4, SiH4 or a halogen, mostly from groups 13 and 14), ωB97M-V is off by a mean of 11 kJ/mol (3.7%), and passes the marks that were set beforehand.", "check_of_the_search": "Of 139 random reactions that were searched again, with 2.5 times the effort and other random starts, 0 of 263 species and 2 of 32 saddles came out over 4 kJ/mol lower. The largest fall in a barrier was 41 kJ/mol (13%). The reaction enthalpies moved by a mean of 0.1 kJ/mol (0.04%). That leaves out 1 whose repeat hadn't ended.", "products_less_reactants": {"enthalpy_at_298_K_kJ_per_mol": {"ωB97M-V": 114.5, "PBE0-D3(BJ)": 123.9, "r²SCAN-D4": 115.3, "ωB97M(2)": 114.5, "CCSD(T)": 110.2}, "agreement": "The 5 values agree on its sign. They span 14 kJ/mol, or 12% of ωB97M-V's.", "its_parts_kJ_per_mol": {"ωB97M-V electronic energy": 131.2, "spin–orbit shift": 0.0, "PBE0-D3(BJ) zero-point energy": -17.5, "heating to 298 K": 0.8}, "PBE0-D3(BJ)_entropy_at_298_K_J_per_mol_K": 155, "ωB97M-V_Gibbs_energy_at_1_bar_kJ_per_mol": {"298 K": 68, "500 K": 34, "700 K": 0}, "D3(BJ)_dispersion's_part_of_PBE0's_value_kJ_per_mol": 12.8}, "barrier": {"path": "One step, in the reactant's spin, in which a hydrogen moves from the ligand's β carbon to the centre, through a four-membered ring. No other mechanism was searched, and one may be faster.", "search": "It's the lowest found in 16 tries with the learned potential OrbMol-v2, refined in PBE0-D3(BJ). It was followed downhill to both sides in PBE0-D3(BJ) too.", "check_against_measurements": "A check on 9 measured activation energies (of β-hydride elimination from alkyls of B, Al and Ga, and of the decay of SiH4, Si2H6 and GeH4) missed its marks, as only 5 gave a saddle in PBE0. With ωB97M-V added for such saddles, 9 of the same cases give one, and ωB97M-V is off by a mean of 10 kJ/mol (6.3%), and most on Si2H6, whose saddle lies under its products. Its changes between like molecules are 83% off, and too few are clear for a verdict.", "from_the_separate_reactants_to_the_saddle_without_tunnelling": {"enthalpy_at_298_K_kJ_per_mol": {"ωB97M-V": 118.5, "PBE0-D3(BJ)": 111.4, "r²SCAN-D4": 99.8, "ωB97M(2)": 122.8, "CCSD(T)": 123.8}, "agreement": "The 5 values agree on its sign. They span 24 kJ/mol, or 20% of ωB97M-V's.", "its_parts_kJ_per_mol": {"ωB97M-V electronic energy": 132.3, "spin–orbit shift": 0.0, "PBE0-D3(BJ) zero-point energy": -12.0, "heating to 298 K": -1.8}, "PBE0-D3(BJ)_entropy_at_298_K_J_per_mol_K": -25, "ωB97M-V_Gibbs_energy_at_1_bar_kJ_per_mol": {"298 K": 126, "500 K": 130, "700 K": 133}, "D3(BJ)_dispersion's_part_of_PBE0's_value_kJ_per_mol": -3.0}, "saddle_in_PBE0-D3(BJ)": {"imaginary_wavenumber_cm⁻¹": 652, "breaking": [{"bond": "C–H", "length_Å": 1.732, "order": 0.27}, {"bond": "Al–C", "length_Å": 2.044, "order": 0.48}], "forming": [{"bond": "Al–H", "length_Å": 1.654, "order": 0.5}], "moving_hydrogen's_intrinsic_charge_e": -0.18, "centre's_intrinsic_charge_e": 0.94, "atoms_Å": "Al 0.000 0.000 0.000; C -1.345 -2.523 -1.449; C -1.081 -2.018 -0.066; C -2.195 -2.146 0.924; C 0.257 -1.987 0.408; H -1.332 -3.618 -1.398; H -0.567 -2.212 -2.146; H -2.315 -2.203 -1.823; H -1.530 -0.399 -0.485; H -1.992 -1.579 1.833; H -3.150 -1.832 0.507; H -2.261 -3.205 1.196; H 1.029 -2.378 -0.245; H 0.413 -2.105 1.475; Cl 1.126 0.626 -1.667; Cl -0.098 1.169 1.750"}}, "rates": {"method": "Transition-state theory for this one path, with no tunnelling or recrossing. It's capped where the step or its reverse would outrun the collisions of hard spheres 5 Å across. It's the forward rate alone, in the high-pressure limit, so a small molecule at a reactor's pressure can be far slower, and a surface far faster. The rates aren't checked against measurements, and an error of 10 kJ/mol changes one 8-fold at 300 °C. The methods share their entropies, whose error can be tenfold too, and isn't in the spread.", "200 °C": {"log10_of_the_rate_per_s": {"ωB97M-V": -1.3, "PBE0-D3(BJ)": -0.5, "r²SCAN-D4": 0.8, "ωB97M(2)": -1.7, "CCSD(T)": -1.8}, "spread_across_methods_in_powers_of_ten": 2.6, "in_ωB97M-V": {"set_by": "the saddle", "ΔH_kJ_per_mol": 118, "log10_of_the_prefactor_of_exp(−ΔH/RT)_per_s": 11.8}}, "300 °C": {"log10_of_the_rate_per_s": {"ωB97M-V": 1.2, "PBE0-D3(BJ)": 1.8, "r²SCAN-D4": 2.9, "ωB97M(2)": 0.8, "CCSD(T)": 0.7}, "spread_across_methods_in_powers_of_ten": 2.2, "in_ωB97M-V": {"set_by": "the saddle", "ΔH_kJ_per_mol": 118, "log10_of_the_prefactor_of_exp(−ΔH/RT)_per_s": 11.9}}, "400 °C": {"log10_of_the_rate_per_s": {"ωB97M-V": 2.9, "PBE0-D3(BJ)": 3.4, "r²SCAN-D4": 4.3, "ωB97M(2)": 2.5, "CCSD(T)": 2.5}, "spread_across_methods_in_powers_of_ten": 1.9, "in_ωB97M-V": {"set_by": "the saddle", "ΔH_kJ_per_mol": 118, "log10_of_the_prefactor_of_exp(−ΔH/RT)_per_s": 12.0}}}, "species": [{"species": "Al(iBu)Cl2", "name": "dichloro(isobutyl)aluminium", "formula": "C4H9AlCl2", "spin": "singlet", "starts_relaxed": {"by the learned potential": 32, "by DFT, until clearly higher": 3}, "in_PBE0-D3(BJ)": {"bonds_to_the_centre": [{"ligand": "iBu", "count": 1, "distances_Å": {"Al–C": 1.938}, "bond_order": 0.82, "relaxed_force_constant_N_per_m": 237, "ligand's_intrinsic_charge_e": -0.31}, {"ligand": "Cl", "count": 2, "distances_Å": {"Al–Cl": 2.092}, "bond_order": 0.96, "relaxed_force_constant_N_per_m": 256, "ligand's_intrinsic_charge_e": -0.36}], "angles_degrees": {"C–Al–Cl": [121, 123], "Cl–Al–Cl": [116]}, "centre's_charge_e": {"intrinsic": 1.05, "Bader": 2.33}, "dipole_moment_D": 2.48, "highest_filled_level_eV": -8.25, "orbital_gap_eV": 7.39, "zero_point_energy_kJ_per_mol": 326.7, "entropy_at_298_K_J_per_mol_K": 423, "strongest_harmonic_infrared_bands_[cm⁻¹,km/mol]": [[469, 49], [579, 150], [703, 64], [3082, 51], [3120, 62]], "atoms_Å": "Al 0.000 0.000 0.000; C -2.648 -1.577 -0.922; C -2.385 -1.538 0.577; C -3.046 -2.721 1.272; C -0.880 -1.497 0.861; H -2.180 -2.456 -1.375; H -2.253 -0.687 -1.428; H -3.716 -1.615 -1.144; H -2.834 -0.620 0.971; H -2.880 -2.687 2.351; H -4.124 -2.734 1.097; H -2.634 -3.663 0.901; H -0.406 -2.423 0.514; H -0.695 -1.450 1.940; Cl 1.846 -0.169 -0.970; Cl -0.868 1.906 0.021"}}, {"species": "AlHCl2", "name": "dichlorohydridoaluminium", "formula": "HAlCl2", "spin": "singlet", "starts_relaxed": {"by the learned potential": 16, "by DFT, until clearly higher": 3}, "in_PBE0-D3(BJ)": {"bonds_to_the_centre": [{"ligand": "H", "count": 1, "distances_Å": {"Al–H": 1.561}, "bond_order": 0.88, "relaxed_force_constant_N_per_m": 231, "ligand's_intrinsic_charge_e": -0.23}, {"ligand": "Cl", "count": 2, "distances_Å": {"Al–Cl": 2.081}, "bond_order": 0.97, "relaxed_force_constant_N_per_m": 269, "ligand's_intrinsic_charge_e": -0.36}], "angles_degrees": {"Cl–Al–Cl": [118], "Cl–Al–H": [121]}, "centre's_charge_e": {"intrinsic": 0.96, "Bader": 2.33}, "dipole_moment_D": 1.05, "highest_filled_level_eV": -9.34, "orbital_gap_eV": 7.85, "zero_point_energy_kJ_per_mol": 25.9, "entropy_at_298_K_J_per_mol_K": 289, "strongest_harmonic_infrared_bands_[cm⁻¹,km/mol]": [[450, 102], [481, 42], [583, 36], [655, 290], [2009, 100]], "atoms_Å": "Al 0.000 0.000 0.000; H 0.319 0.929 -1.214; Cl 1.432 -0.376 1.463; Cl -1.868 -0.896 0.199"}}, {"species": "Me2C=CH2", "name": "isobutene", "formula": "C4H8", "smiles": "C=C(C)C", "spin": "singlet"}], "run_times": ["search over shapes, conformers and spins, with the learned potential OrbMol-v2, 3 runs (4 to 16 atoms): 18 to 111 s each on 4 vCPUs (AMD EPYC, Intel Xeon).", "PBE0-D3(BJ) relaxations and vibrations, in the DFT code (16 atoms): 195 s on 8 vCPUs (AMD EPYC).", "single points in four functionals, with PBE0's charges and bond orders, in the DFT code, 2 runs (16 atoms): 75 to 99 s each on 8 vCPUs (AMD EPYC, Intel Xeon).", "PBE0-D3(BJ) relaxations and vibrations, in the DFT code, 2 runs (4 to 12 atoms): 16 to 48 s each on 4 vCPUs (AMD EPYC).", "single points in four functionals, with PBE0's charges and bond orders, in the DFT code, 2 runs (4 to 12 atoms): 25 to 53 s each on 4 vCPUs (AMD EPYC).", "CCSD(T) in a triple-zeta basis, and MP2 in a quadruple-zeta one, in the DFT code, 2 runs (16 atoms): 177 to 221 s each on 16 vCPUs (AMD EPYC, Intel Xeon).", "CCSD(T) in a triple-zeta basis, and MP2 in a quadruple-zeta one, in the DFT code (4 atoms): 13 s on 4 vCPUs (AMD EPYC).", "CCSD(T) in a triple-zeta basis, and MP2 in a quadruple-zeta one, in the DFT code (12 atoms): 16 s on 8 vCPUs (AMD EPYC).", "search for the saddle point, with the learned potential OrbMol-v2 (16 atoms): 263 s on 4 vCPUs (AMD EPYC).", "PBE0-D3(BJ) saddle search and vibrations, in the DFT code (16 atoms): 237 s on 8 vCPUs (AMD EPYC)."]}